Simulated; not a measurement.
{"formula": "C16H15NOS", "space_group": "Cc", "property": "band gap", "method": {"name": "HSE06, without phonons or spin–orbit coupling, but for the values that name the coupling", "program": "dft", "known_error": "In our tests on crystals of molecules or rare-gas atoms, HSE06's gap was 2 to 4.6 eV narrower than our G₀W₀'s and 3.8 narrower than one measured band gap, though 0.3 above one edge of absorption."}, "notes": ["HSE06's band edges were sought on its k-mesh, at points where the ground state's bands lie at or near their edges, and where its own levels pointed to a narrower gap. So a place that symmetry doesn't fix is usually taken from those bands, and is only rough.", "Coordinates of k are in the reciprocal axes of the conventional cell."], "structure": {"cell": {"a": 11.72, "b": 13.995, "c": 7.632, "beta": 89.88}, "sites": [["C", "4a", 0, 0.0462, 0], ["C", "4a", 0.0369, 0.177, 0.7996], ["C", "4a", 0.0392, 0.3203, 0.4423], ["C", "4a", 0.0508, 0.2263, 0.3438], ["C", "4a", 0.0745, 0.4094, 0.7114], ["C", "4a", 0.0759, 0.1061, 0.9134], ["C", "4a", 0.1252, 0.2399, 0.7055], ["C", "4a", 0.1252, 0.3796, 0.8867], ["C", "4a", 0.1525, 0.173, 0.4081], ["C", "4a", 0.1906, 0.1796, 0.577], ["C", "4a", 0.2, 0.2943, 0.8379], ["C", "4a", 0.2891, 0.1236, 0.6095], ["C", "4a", 0.3239, 0.0746, 0.4638], ["C", "4a", 0.3435, 0.3752, 0.3562], ["C", "4a", 0.3833, 0.4445, 0.4714], ["C", "4a", 0.42, 0.3143, 0.2715], ["H", "4a", 0.032, -0.0077, 0.0895], ["H", "4a", 0.0541, 0.2424, 0.2041], ["H", "4a", 0.0578, 0.3586, 0.9782], ["H", "4a", 0.1291, 0.4606, 0.6428], ["H", "4a", 0.1666, 0.0965, 0.9334], ["H", "4a", 0.1732, 0.4377, 0.9461], ["H", "4a", 0.2247, 0.2499, 0.9491], ["H", "4a", 0.2774, 0.3183, 0.7703], ["H", "4a", 0.2527, 0.3678, 0.3325], ["H", "4a", 0.3348, 0.12, 0.7325], ["H", "4a", 0.3245, 0.4913, 0.54], ["H", "4a", 0.3942, 0.025, 0.4511], ["H", "4a", 0.3879, 0.2589, 0.1855], ["H", "4a", 0.4725, 0.3156, 0.8649], ["H", "4a", 0.4901, 0.0587, 0.2207], ["O", "4a", 0.0036, 0.3934, 0.3702], ["N", "4a", 0.0711, 0.32, 0.6113], ["S", "4a", 0.2371, 0.0976, 0.2877]], "relaxed_in": "r²SCAN+rVV10", "starting_structure": "a measured one from the Crystallography Open Database"}, "values": {"band_gap_eV": 4.62, "gap_type": "indirect, but nearly direct", "valence_top_at": "near k = (0.42, 0, 0.4)", "conduction_bottom_at": "Γ", "least_direct_gap_eV": 4.65, "least_direct_gap_at": "Γ", "band_gap_with_spin_orbit_eV": 4.62}, "ground_state": {"method": "r²SCAN+rVV10", "program": "dft", "energy_above_hull_meV_per_atom": 166, "band_gap_eV": 3.79, "magnetic_order": "none"}, "notes_on_the_results": {"notes": ["Spin–orbit coupling doesn't change the gap in r²SCAN on this structure, and so is taken not to change HSE06's.", "The remaining notes are on the crystal's structure and ground state.", "Its volume ends 6% smaller than in the measured structure from which it began. The calculation leaves out thermal and zero-point expansion."]}, "run_times": {"this_property": ["HSE06 single point with band energies (68 atoms, 8 k-points, bands at 3 k-points): 62 s on 16 vCPUs (Intel Xeon).", "r²SCAN single point, 2 runs (68 atoms): 10 s (16 k-points) and 37 s (64 k-points) on 16 vCPUs (Intel Xeon).", "r²SCAN single point with band energies, 2 runs (68 atoms, 16 k-points): 37 s (bands at 24 k-points) and 64 s (bands at 60 k-points) on 16 vCPUs (Intel Xeon).", "r²SCAN+SOC single point with band energies (68 atoms, 16 k-points, with a search for the band edges over many further k-points): 4.0 min on 16 vCPUs (Intel Xeon).", "Together these used 2.0 vCPU-hours.", "Of these, the runs added for a study of the band edges with spin–orbit coupling (methods run: r²SCAN, r²SCAN+SOC) used 1.7 vCPU-hours.", "A calculation may also rest on runs that weren't added for it."]}}